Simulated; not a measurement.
{"formula": "Ba5SbP2", "space_group": "I4/mcm", "property": "magnetic moments under pressure", "method": {"name": "r²SCAN+rVV10, from cells of slightly less and more volume with the shape and atoms relaxed, at 0 K", "program": "dft", "known_error": "In our tests of r²SCAN on three strongly magnetic metals, the net moment's fall with pressure was within 12% of the measured one in two of them, but three times too small in YFe₂, and in 29 crystals whose d ln m/d ln V was 1 or more, another meta-GGA found no magnetic order in half, and typically differed by a factor of two in the rest."}, "notes": ["The values leave out spin–orbit coupling."], "caution": "The crystal's structure or ground state is in some doubt; see the notes after the results.", "structure": {"cell": {"a": 8.871, "c": 15.254}, "sites": [["Ba", "4c", 0, 0, 0], ["Ba", "16l", 0.1521, 0.6521, 0.1328], ["Sb", "4a", 0, 0, 0.25], ["P", "8h", 0.3437, 0.8437, 0]], "relaxed_in": "r²SCAN+rVV10", "starting_structure": "a guess, made by putting other elements into another crystal's structure, and relaxing or resizing it with learned potentials"}, "values": {"log_moment_slope_with_log_volume": 0.13, "hydrostatic_bulk_modulus_GPa": 29.6}, "ground_state": {"method": "r²SCAN+rVV10", "program": "dft", "energy_above_hull_meV_per_atom": 0, "magnetic_order": "ferromagnetic", "kind_of_order_is_decided_in_this_method": false}, "notes_on_the_results": {"notes": ["With 2% less and more volume (steps of 0.02 in ln V), and the shape and atoms relaxed, in the same magnetic order, the pressure changes by +0.61 and −0.57 GPa, which is a bulk modulus of 29.6 GPa. Each 1% of volume changes a by 0.29% and c by 0.43%.", "The integral of the spin density's size, which is 0.13 μB per atom, changes by −0.30% when squeezed and by +0.22% when stretched, so d ln m/d ln V is 0.13. The net moment changes by −0.004 and +0.003 μB per formula unit.", "The remaining notes are on the crystal's structure and ground state.", "The magnetic order is undecided, since a rougher run with opposed spins, which are slight within the atomic spheres, ended near or below parallel spins and wasn't followed up. DFT often gives a metal weak moments that the real one lacks, so this one's may not be real.", "The ground state's bands, in r²SCAN+rVV10, touch or overlap only slightly, and that functional can close a real gap."]}, "run_times": {"this_property": ["r²SCAN+rVV10 relaxation in a fixed cell, 5 runs (16 atoms, 144 k-points, spin-polarised): from 22 s (1 step) to 45 s (3 steps) on 16 vCPUs (AMD EPYC), summing to 2.6 min."]}}